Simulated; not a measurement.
{"formula": "RaCoPoO6", "space_group": "C2", "property": "relaxed structure and formation energy", "method": {"name": "r²SCAN+U (U = 2.3 eV on Co)", "program": "our DFT code", "known_error": "On oxides and halides with a U in our tests, it missed measured formation enthalpies by 0.03 eV per atom and volumes by 1% on average."}, "notes": ["DFT took every step of the relaxation. No distortion of lower symmetry was looked for, except any that an order of spins or orbitals brings, so the crystal may be unstable against one.", "The values with spin–orbit coupling rest on a further run, with no atom moved and the spins started along c. All the others leave it out. In our tests on six compounds, our DFT code and VASP differed by 0.01 eV per atom on average in the coupling's effect on the formation energy.", "The hull is built from a list of measured and predicted phases of these elements, in the same method. Most of those were relaxed by a learned potential and then loosely by DFT, which in a few left the potential's cell as it was.", "The energies of the metals with a U, and of O₂, F₂ and Cl₂, each have a shift that is fitted to measured formation enthalpies.", "The density takes Po's mass number as 209.", "A label such as O1 counts that element's sites, in the structure's order.", "The crystal's structure is within 0.1 Å of space group P312.", "Our list of phases has no other structure of this formula, so none was compared.", "Nearly all the compounds of Po and Ra from which the hull is built are copies of like elements' compounds, so a missing competing phase is likelier than usual.", "Polonium and radium have no stable isotopes, so this crystal is radioactive.", "Its gap is called direct or indirect in the zone of the magnetic cell, which is twice as large as the crystal's primitive cell and folds its bands.", "In our tests on oxides, the gap in r²SCAN with a U missed measured ones by 0.5 eV on average, and was about as often too wide as too narrow.", "r²SCAN+U can choose the wrong magnetic order, or give one to a crystal that really has none.", "With a U, an order of the d orbitals can distort a crystal far more than it really does."], "caution": "Some of these results are doubtful; see the notes after them.", "values": {"formation_energy_eV_per_atom": -1.421, "energy_above_hull_meV_per_atom": 30, "band_gap_eV": 1.82, "gap_is_direct": true, "least_direct_gap_eV": 1.82, "density_g_per_cm3": 6.9, "volume_Å3_per_atom": 15.77, "magnetic_order": "antiferromagnetic", "kind_of_order_is_decided_in_this_method": true, "net_moment_μB_per_formula_unit": 0.0, "formation_energy_with_spin_orbit_eV_per_atom": -1.344, "band_gap_with_spin_orbit_eV": 1.8, "dimensions_of_bonding": 3, "is_polar": false, "nearest_neighbours_Å": {"Co–O": 1.84, "Po–O": 2.04, "Ra–O": 2.76}, "neighbours": {"Ra": "6 O (4 at 2.76 and 2 at 2.78 Å) [RaO₆ octahedron, angles 79 to 105°; 6 more O at 3.69 to 3.73 Å]", "Co": "6 O (2 at 1.84 and 4 at 1.91 Å) [CoO₆ octahedron, angles 83 to 103°]", "Po": "6 O (4 at 2.04 and 2 at 2.07 Å) [PoO₆ octahedron, angles 76 to 101°]", "O1": "1 Co at 1.91 Å, 1 Po at 2.04 Å (Co–O–Po 101°) and 1 Ra at 2.76 Å", "O2": "1 Co at 1.84 Å, 1 Po at 2.07 Å (Co–O–Po 100°) and 1 Ra at 2.78 Å", "O3": "1 Co at 1.91 Å, 1 Po at 2.04 Å (Co–O–Po 99°) and 1 Ra at 2.76 Å"}, "shortest_distances_of_other_pairs_Å": {"Co–Po": 3.0}, "lowest_mixture_of_other_formulas": [{"formula": "RaCoO3", "space_group": "P6_3/mmc", "share_of_atoms": 0.556, "formation_energy_eV_per_atom": -1.898, "structure_is_by_analogy": true}, {"formula": "PoO2", "space_group": "Pbca", "share_of_atoms": 0.333, "formation_energy_eV_per_atom": -1.189, "structure_is_by_analogy": true}, {"formula": "O2", "share_of_atoms": 0.111}], "energy_above_that_mixture_meV_per_atom": 30}, "structure": {"cell": {"a": 5.249, "b": 9.014, "c": 6, "beta": 90.56}, "sites": [["Ra", "2a", 0, 0, 0], ["Co", "2b", 0, 0.6705, 0.5], ["Po", "2b", 0, 0.3328, 0.5], ["O", "4c", 0.1105, 0.5115, 0.687], ["O", "4c", 0.1744, 0.7982, 0.686], ["O", "4c", 0.21, 0.187, 0.6871]], "relaxed_in": "r²SCAN+U (U = 2.3 eV on Co)", "before_relaxation": {"source": "a guess, made by putting other elements into another crystal's structure, with its cell estimated from like compounds, by learned potentials and a fit to DFT's volumes", "space_group": "P312", "cell": {"a": 5.283, "c": 5.767}, "sites": [["Ra", "1a", 0, 0, 0], ["Co", "1d", "1/3", "2/3", 0.5], ["Po", "1f", "2/3", "1/3", 0.5], ["O", "6l", 0.0075, 0.3915, 0.6861]]}}, "notes_on_the_results": {"notes": ["The lowest orders that were compared lie within 1 meV per magnetic atom of each other, so in this method the crystal would order only below about 10 K, if at all, unless other pairs of spins couple more strongly.", "The crystal's relaxation began in space group P312 with 9 atoms in the primitive cell, and didn't keep that symmetry.", "Through its 6 O, Ra shares corners with 6 Co and 6 Po. Through its 6 O, Co shares edges with 3 Po, and corners with 6 Ra. Through its 6 O, Po shares edges with 3 Co, and corners with 6 Ra.", "The formation energy is relative to bcc Ra, Co's fitted energy, simple cubic Po and O₂'s fitted energy.", "The PoO₂ in the mixture lies 73 meV per atom below a measured form, which is in space group Fm-3m (COD 1534201).", "The relaxed crystal is itself among the listed phases, one built by analogy with a form of BaCoTeO₆.", "Occupations of the d shells' natural orbitals, out of 1 for each spin, with U = 2.3 eV on Co: Co, majority 1.00, 0.99 × 2, 0.54, 0.52 and minority 0.99, 0.98, 0.46, 0.37, 0.23.", "The electrons with a U may settle in several states, and this is the lowest that a search found in this cell. The orbitals with a U have less symmetry than the starting structure, and the atoms were free to follow."]}, "run_times": {"relaxation_and_ground_state": ["Our DFT code, r²SCAN+U single point, 28 runs: from 26 s (9 atoms, 60 k-points, light settings) to 2.9 min (9 atoms, 192 k-points, spin-polarised, light settings) on 4 vCPUs (Intel Xeon), summing to 43 min.", "Our DFT code, r²SCAN+U single point, 6 runs (18 atoms, spin-polarised): from 33 s (54 k-points, light settings) to 1.8 min (96 k-points, light settings) on 16 vCPUs (Intel Xeon), summing to 6.5 min.", "Our DFT code, r²SCAN+U search for the lowest filling of the orbitals, 4 runs (spin-polarised, light settings): from 33 s (18 atoms, 12 k-points) to 7.0 min (9 atoms, 3×3×3 k-mesh) on 4 vCPUs (Intel Xeon), summing to 15 min.", "Our DFT code, r²SCAN+U relaxation, 2 runs (9 atoms, 81 k-points, spin-polarised, 12 steps): 12 to 14 min each on 4 vCPUs (Intel Xeon).", "Our DFT code, r²SCAN+U relaxation, 6 runs (9 atoms, spin-polarised): from 53 s (288 k-points, 2 steps) to 5.1 min (280 k-points, 5 steps) on 16 vCPUs (Intel Xeon), summing to 13 min.", "Our DFT code, r²SCAN+U relaxation, stopped by an error (9 atoms, 240 k-points, spin-polarised, 30 steps): 42 min on 16 vCPUs (Intel Xeon).", "Our DFT code, r²SCAN+U single point with band energies, 2 runs (18 atoms, 144 k-points, spin-polarised): 2.3 min (bands at 5 k-points) and 3.9 min (bands at 78 k-points) on 16 vCPUs (Intel Xeon).", "Our DFT code, r²SCAN+U single point with band energies (18 atoms, 24 k-points, bands at 10 k-points, spin-polarised): 2.2 min on 4 vCPUs (Intel Xeon).", "Our DFT code, r²SCAN+U+SOC single point with band energies (18 atoms, 24 k-points, bands at 10 k-points): 2.4 min on 16 vCPUs (Intel Xeon).", "Together these used 24 vCPU-hours."]}}